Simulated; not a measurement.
{"formula": "Li2WO3(TeO3)", "space_group": "P2_1/c", "property": "relaxed structure and ground state", "method": {"name": "PBE+D3", "program": "dft", "in_general": "The crystal is relaxed with density functional theory in a plane-wave PAW code, using PBE+D3, with spin. That is PBE, a GGA functional, with the D3(BJ) correction for dispersion forces. DFT starts from a learned potential's guess (PET-MAD or PET-OMat) where that lies near the starting structure, and from the starting structure too where the guess goes far. A few collinear magnetic orders are tried wherever a moment survives, and the relaxation keeps the starting symmetry unless such an order lowers it. All this is at 0 K, for perfectly ordered crystals, without zero-point energy, spin–orbit coupling or a Hubbard U."}, "structure": {"cell": {"a": 5.37, "b": 12.986, "c": 8.49, "beta": 125.24}, "sites": [["Li", "4e", 0.0451, 0.0679, 0.2389], ["Li", "4e", 0.2673, 0.1487, 0.0247], ["W", "4e", 0.4763, 0.0928, 0.7571], ["Te", "4e", 0.1829, 0.7039, 0.9324], ["O", "4e", 0.1426, 0.0557, 0.7488], ["O", "4e", 0.1839, 0.6931, 0.7012], ["O", "4e", 0.2285, 0.2489, 0.6954], ["O", "4e", 0.3076, 0.0228, 0.1598], ["O", "4e", 0.328, 0.0958, 0.5081], ["O", "4e", 0.3306, 0.6542, 0.4638]], "relaxed_in": "PBE+D3", "starting_structure": "a measured one from the Crystallography Open Database", "before_relaxation": {"space_group": "P2_1/c", "cell": {"a": 5.395, "b": 12.944, "c": 8.527, "beta": 124.87}, "sites": [["Li", "4e", 0.043, 0.068, 0.2361], ["Li", "4e", 0.265, 0.146, 0.0212], ["W", "4e", 0.4721, 0.0929, 0.7549], ["Te", "4e", 0.1828, 0.7042, 0.9321], ["O", "4e", 0.1566, 0.0557, 0.7604], ["O", "4e", 0.1961, 0.6929, 0.7114], ["O", "4e", 0.2197, 0.2482, 0.6932], ["O", "4e", 0.3086, 0.0201, 0.1636], ["O", "4e", 0.3123, 0.0929, 0.5081], ["O", "4e", 0.331, 0.6574, 0.4691]]}}, "values": {"volume_Å3_per_atom": 12.09, "density_g_per_cm3": 5.79, "formation_energy_eV_per_atom": -1.918, "band_gap_eV": 3.45, "least_direct_gap_eV": 3.48, "magnetic_order": "none"}, "measured": ["Measured at 293 K: a = 5.395 Å, b = 12.944 Å, c = 8.527 Å and β = 124.87° (Nguyen and Halasyamani, Inorganic Chemistry, 2012; COD 4330276). The relaxed volume is 1.0% smaller. In the measured cell, the relaxed fractional coordinates put every atom within 0.10 Å of its measured place."], "notes_on_the_results": {"notes": ["Relaxed Li₂WO₃(TeO₃): space group P2_1/c, 40 atoms in the primitive cell, 12.09 Å³ per atom, 5.79 g/cm³", "Neighbours: Li1 has 5 O (4 at 1.91 to 2.07 and 1 at 2.68 Å) [1 more O at 3.01 Å]. Li2 has 5 O at 1.94 to 2.36 Å. W has 6 O (3 at 1.78 to 1.82 and 3 at 2.10 to 2.31 Å) [WO₆ octahedron, uneven bonds, angles 76 to 103°]. Te has 4 O (3 at 1.91 to 1.97 and 1 at 2.45 Å) [TeO₃ trigonal pyramid]. O1 has 1 W at 1.82 Å, 2 Li at 1.93 and 2.36 Å and 1 Te at 2.45 Å. O2 has 1 Te at 1.97 Å, 1 W at 2.10 Å and 1 Li at 2.13 Å. O3 has 1 Te at 1.91 Å, 2 Li at 2.06 and 2.68 Å and 1 W at 2.31 Å. O4 has 1 W at 1.78 Å and 2 Li at 1.94 and 1.97 Å. O5 has 1 W at 1.78 Å and 1 Li at 1.91 Å. O6 has 1 Te at 1.96 Å, 2 Li at 2.07 and 2.11 Å and 1 W at 2.12 Å. The shortest Li–Li distance is 2.89 Å and Li–W 3.15 Å.", "Formation energy: −1.918 eV per atom, from bcc Li (space group Im-3m), bcc W (space group Im-3m), trigonal Te (space group P3_121) and O₂ molecules.", "Magnetism: no moments survive from a start with parallel spins.", "Band gap (PBE+D3): 3.45 eV, indirect, from Γ to a point near k = (0, 0, 0.33). The least direct gap is 3.48 eV, at Γ. Here k is in the reciprocal axes of the conventional cell."]}, "run_times": {"this_calculation": ["The learned potential PET-MAD, first guess at the structure, which DFT may not use (40 atoms): 13 s on 4 vCPUs (Intel Xeon).", "PBE+D3 single point (40 atoms, 20 k-points, spin-polarised): 54 s on 4 vCPUs (Intel Xeon).", "PBE+D3 single point (40 atoms, 80 k-points): 27 s on 16 vCPUs (AMD EPYC).", "PBE+D3 relaxation (40 atoms, 20 k-points, 10 steps): 19 s on 16 vCPUs (AMD EPYC).", "PBE+D3 single point with band energies, 2 runs (40 atoms, 20 k-points): 8 s (bands at 22 k-points) and 30 s (bands at 81 k-points) on 16 vCPUs (AMD EPYC).", "s-dftd3, D3 dispersion energies at several volumes (40 atoms): 1 s on 4 vCPUs (AMD EPYC).", "Together these used 27 vCPU-minutes."]}}